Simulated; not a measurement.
{"formula": "Na2MgPt2O6", "space_group": "C2/m", "property": "Bader charges", "method": {"name": "r²SCAN, with Bader's analysis of the density", "program": "our DFT code", "known_error": "In our tests on over 100 crystals, our DFT code's and VASP's mean charges of an element differed by 0.01 e in the median, and by about 0.3 e at most, in perchlorates, where our DFT code's match a calculation with all the electrons."}, "notes": ["A Bader charge is not an oxidation state: in a salt it's usually smaller, and in an alloy it also counts how the atoms share the space.", "Our own script averages the atoms' charges, and gives any maximum of the density on a bond between two like atoms of a non-metal or metalloid to those atoms.", "The values leave out spin–orbit coupling.", "The remaining notes are on the crystal's structure and ground state.", "In our tests on compounds of Rh, Ir, Pd, Pt or Au with oxygen or a halogen, the gap in r²SCAN was typically 30 to 50% narrower than HSE06's, which may itself be too wide."], "values": {"mean_charges_e": {"Na": 0.88, "Mg": 1.75, "Pt": 1.53, "O": -1.09}, "mean_basin_volumes_Å3": {"Na": 8.2, "Mg": 4.6, "Pt": 13.0, "O": 13.9}}, "structure": {"cell": {"a": 5.277, "b": 9.269, "c": 5.644, "beta": 108.39}, "sites": [["Na", "4g", 0, 0.1653, 0], ["Mg", "2c", 0, 0, 0.5], ["Pt", "4h", 0, 0.3347, 0.5], ["O", "4i", 0.2698, 0, 0.3071], ["O", "8j", 0.2331, 0.1729, 0.694]], "relaxed_in": "r²SCAN", "starting_structure": "a calculated one from the Alexandria database"}, "ground_state": {"method": "r²SCAN", "program": "our DFT code", "energy_above_hull_meV_per_atom": 0, "magnetic_order": "none"}, "run_times": {"this_property": ["Our DFT code, r²SCAN single point with Bader charges (11 atoms, 288 k-points): 31 s on 4 vCPUs (Intel Xeon)."]}}